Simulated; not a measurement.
{"formula": "SrCaOTe", "space_group": "P4/nmm", "property": "band gap", "method": {"name": "HSE06, without phonons or spin–orbit coupling, but for the values that name the coupling", "program": "dft", "known_error": "In our tests on 150 semiconductors to which it gave 1 to 4 eV, HSE06 missed the measured gap by 0.3 eV on average, and was up to about 1 eV too narrow in ionic ones."}, "notes": ["The change that spin–orbit coupling makes to the gap is from HSE06 made self-consistent with it.", "In our tests on 16 gaps under 4 eV, HSE06 with the coupling was 0.2 eV narrower than measured on average, and it can be 1 eV narrower in an ionic crystal."], "values": {"band_gap_eV": 2.66, "gap_type": "direct", "valence_top_at": "Γ", "conduction_bottom_at": "Γ", "least_direct_gap_eV": 2.66, "band_gap_with_spin_orbit_eV": 2.44, "least_direct_gap_with_spin_orbit_eV": 2.44}, "structure": {"origin_choice": 2, "cell": {"a": 4.604, "c": 9.447}, "sites": [["Sr", "2c", 0.25, 0.25, 0.3251], ["Ca", "2a", 0.75, 0.25, 0], ["O", "2c", 0.25, 0.25, 0.0693], ["Te", "2c", 0.25, 0.25, 0.693]], "relaxed_in": "r²SCAN", "starting_structure": "a calculated one from the Open Quantum Materials Database"}, "ground_state": {"method": "r²SCAN", "program": "dft", "energy_above_hull_meV_per_atom": 97, "band_gap_eV": 2.22, "band_gap_with_spin_orbit_eV": 2.05, "magnetic_order": "none"}, "notes_on_the_results": {"notes": ["The remaining notes are on the crystal's structure and ground state.", "The crystal's relaxation began in space group Pbcm with 16 atoms in the primitive cell, and ended within 0.03 Å of the higher symmetry of space group P4/nmm."]}, "run_times": {"this_property": ["HSE06 single point with band energies (8 atoms, 75 k-points, bands at 5 k-points): 16 s on 16 vCPUs (AMD EPYC).", "HSE06 single point (8 atoms, 16 k-points): 7 s on 16 vCPUs (AMD EPYC).", "HSE06+SOC single point (8 atoms, 16 k-points): 22 s on 16 vCPUs (AMD EPYC).", "Together these used 12 vCPU-minutes."]}}